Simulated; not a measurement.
{"formula": "LaCo2Ga2", "space_group": "P4/nmm", "property": "magnetic ordering temperature, exchange couplings and magnons", "method": {"name": "r²SCAN linear response, with a classical Monte Carlo", "program": "The DFT code and UppASD 6.0.2"}, "notes": ["The spins are turned slightly, with all the electrons free to relax, and the energy is mapped on E = −Σ J e·e over pairs of unit vectors, so a positive J favours parallel spins.", "The model leaves out anisotropy, which can hold a collinear order against a small gain.", "The Curie–Weiss temperature is much rougher than an ordering temperature, and can have the wrong sign where couplings compete.", "A coupling's neighbours are the number of such pairs that an atom of its first site has, on average.", "An element's sites are numbered as they come in the structure.", "The remaining notes are on the crystal's structure and ground state.", "r²SCAN puts the magnetic metals Cr, Fe and Co too low in energy beside many of their compounds, so one that has been made can seem unstable, most of all where that element is among its competing phases.", "r²SCAN can give a metal moments that are too large, or that the real one lacks, and can choose the wrong order."], "caution": "Some of these results are doubtful; see the notes after them.", "values": {"neel_temperature_K": null, "mean_field_temperature_K": null, "curie_weiss_temperature_K": -369, "model_keeps_the_order": false, "magnon_bandwidth_meV": null, "mean_spins_with_what_they_induce_μB": {"Co1": 1.06, "Co2": 1.59}, "chief_couplings": [{"pair": "Co1–Co1", "distance_Å": 2.99, "neighbours": 4, "spins": "opposed", "J_meV": -37.8}, {"pair": "Co1–Co1", "distance_Å": 4.22, "neighbours": 2, "spins": "parallel", "J_meV": -7.9}, {"pair": "Co1–Co1", "distance_Å": 4.22, "neighbours": 2, "spins": "parallel", "J_meV": -5.3}, {"pair": "Co2–Co2", "distance_Å": 4.04, "neighbours": 4, "spins": "opposed", "J_meV": -10.8}, {"pair": "Co2–Co2", "distance_Å": 4.22, "neighbours": 4, "spins": "parallel", "J_meV": 11.3}, {"pair": "Co2–Co2", "distance_Å": 5.97, "neighbours": 4, "spins": "parallel", "J_meV": -3.5}, {"pair": "Co1–Co2", "distance_Å": 4.23, "neighbours": 4, "spins": "half opposed", "J_meV": -3.2}, {"pair": "Co1–Co2", "distance_Å": 5.97, "neighbours": 8, "spins": "half opposed", "J_meV": -1.5}]}, "structure": {"origin_choice": 2, "cell": {"a": 4.222, "c": 10.041}, "sites": [["La", "2c", 0.25, 0.25, 0.2388], ["Co", "2a", 0.75, 0.25, 0], ["Co", "2c", 0.25, 0.25, 0.6354], ["Ga", "2b", 0.75, 0.25, 0.5], ["Ga", "2c", 0.25, 0.25, 0.8862]], "relaxed_in": "r²SCAN", "starting_structure": "a calculated one from the Open Quantum Materials Database"}, "ground_state": {"method": "r²SCAN", "program": "dft", "energy_above_hull_meV_per_atom": 199, "magnetic_order": "antiferromagnetic"}, "notes_on_the_results": {"notes": ["In this calculation it is a metal.", "All of one atom's couplings add up to: Co1 +135, Co2 +70.0 meV. In such a sum each counts as positive where it favours this order. The model fades them out between 12 and 24 Å, and each sum is of the faded ones, though the chief couplings are given whole. In the model, parallel spins lie 116 meV per spin above this order, with the structure held.", "Cooled in UppASD, the model ends in a spiral or canted state, 0.41 meV per spin below this order. That gain is 0.8% of the cooled state's energy. In that state the Co1–Co2 pairs at 4.23 Å that are parallel in this order have a mean cosine of −0.10, and the Co1–Co2 pairs at 5.97 Å that are parallel in this order have a mean cosine of −0.10.", "In a classical Monte Carlo (UppASD) the cooled state orders at 236 K, against 521 K in mean field. Since that state isn't the collinear order that was calculated, neither of its temperatures is given as a value. Couplings from small turns may not hold so far from the calculated order, so they suggest only that turning some spins would lower it. Pairs with the small moments of Co1 carry 69% of the couplings. Such moments change their size as they turn, which the model leaves out, so the temperatures are rough.", "The response is on a k-mesh of 486 points, with a smearing of 0.1 eV.", "A metal's distant couplings converge slowly. In our test on 142 metals of up to 16 atoms, by the force theorem, a k-mesh 1.5 times as fine, with the couplings faded out by 36 Å, changed the mean-field temperature by a median 1%. It changed those stiffnesses and magnon speeds that we would give as values by a median 3%, and one in ten by over 14%, and it reversed the order's stability against small turns in 9 of the metals.", "The remaining notes are on the crystal's structure and ground state.", "Another structure of this formula, one from Alexandria in space group I4/mmm, lies 54 meV per atom below the crystal."]}, "run_times": {"this_property": ["r²SCAN single point (10 atoms, 80 k-points, spin-polarised, light settings): 35 s on 4 vCPUs (Intel Xeon).", "r²SCAN single point with exchange couplings (10 atoms, 486 k-points, spin-polarised): 17 min on 16 vCPUs (Intel Xeon).", "UppASD, classical Heisenberg Monte Carlo temperature scan with the model's ground state and spin waves (4 spins and 2,636 couplings per cell, supercells of some thousands of spins): 12 min on 4 vCPUs (AMD EPYC).", "Together these used 5.3 vCPU-hours."]}}